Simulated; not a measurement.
{"formula": "Pb3CuGe5O14", "space_group": "C2/c", "property": "magnetic ground state among collinear orders", "method": {"name": "r²SCAN+U (U = 3 eV on Cu)", "program": "dft", "known_error": "It can choose the wrong order, or give one to a crystal that really has none, and on three antiferromagnets of divalent Cu in our tests, r²SCAN with a U made the strongest coupling 1.3 to 1.9 times the measured one. Its competing phases and elements may have used any of our builds. Put on one zero, their energies agreed within 0.13 meV per atom in nine of ten, but about one magnetic run in fifty ended in another state."}, "notes": ["The moments are spins alone, and a site's is that within a sphere whose radius is about 0.4 of its atom's shortest bond.", "A label such as O2 counts that element's sites, in the structure's order.", "The values with spin–orbit coupling rest on a further run, with no atom moved and the spins started along c. All the others leave it out.", "In our tests on ten oxides and oxychlorides of divalent Cu, the gap in r²SCAN with a U missed measured ones by 0.4 eV on average, and was from 1.0 too narrow to 0.4 too wide.", "Where Cu is beyond divalent, the gap and the moments can be false: r²SCAN with a U gave both to LaCuO₃, whose films are paramagnetic metals (Wang et al., arXiv:2504.07369, 2025)."], "caution": "Some of these results are doubtful; see the notes after them.", "structure": {"cell": {"a": 17.993, "b": 8.176, "c": 10.417, "beta": 124.25}, "sites": [["Pb", "4e", 0, 0.3517, 0.25], ["Pb", "8f", 0.1861, 0.0321, 0.4388], ["Cu", "4a", 0, 0, 0], ["Ge", "4e", 0, 0.7869, 0.25], ["Ge", "8f", 0.124, 0.2959, 0.654], ["Ge", "8f", 0.1622, 0.3173, 0.133], ["O", "8f", 0.0553, 0.3797, 0.707], ["O", "8f", 0.064, 0.0642, 0.7144], ["O", "8f", 0.0772, 0.172, 0.4877], ["O", "8f", 0.0968, 0.195, 0.9689], ["O", "8f", 0.1508, 0.2727, 0.2826], ["O", "8f", 0.1528, 0.4719, 0.5861], ["O", "8f", 0.227, 0.2242, 0.8182]], "relaxed_in": "r²SCAN+U (U = 3 eV on Cu)", "starting_structure": "a calculated one from the Materials Project"}, "values": {"magnetic_order": "ferromagnetic", "kind_of_order_is_decided_in_this_method": false, "net_moment_μB_per_formula_unit": 1.0, "magnetisation_T": 0.037, "site_moments_μB": {"Cu": 0.71, "O2": 0.06, "O3": 0.06}, "with_spin_orbit": {"sizes_of_spin_moments_μB": {"Cu": 0.71}, "net_spin_moment_μB_per_formula_unit": 1.0}, "without_it_on_the_same_k_points": {"sizes_of_spin_moments_μB": {"Cu": 0.71}, "net_spin_moment_μB_per_formula_unit": 1.0}}, "ground_state": {"method": "r²SCAN+U", "program": "dft", "energy_above_hull_meV_per_atom": 0}, "notes_on_the_results": {"notes": ["The lowest orders that were compared lie within 1 meV per magnetic atom of each other, so in this method the crystal would order only below about 10 K, if at all, unless other pairs of spins couple more strongly.", "The magnetic order is undecided, since the lowest states are too close to rank with confidence. One of them has opposed spins and no net moment, and the values are for another.", "This is the lowest state found from nine collinear starts. The gap depends on the order: in r²SCAN+U and on the same k-points, another state, with opposed spins and no net moment, has a gap that is 0.09 eV wider.", "The electrons with a U may settle in several states, and this is the lowest that a search found in this cell."]}}